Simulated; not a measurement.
{"formula": "C16H20Cl2CuN4O10", "space_group": "P-1", "property": "electric field gradients and quadrupole couplings", "method": {"name": "r²SCAN+rVV10", "program": "dft", "known_error": "In our tests on 74 crystals, none a known magnet or with a U, 83 quadrupole couplings lay typically 10% from the measured ones, but small ones can be far off, and in four salts with nearly degenerate d orbitals Fe's Mössbauer splittings were mostly 1.6 to 3 times too large."}, "notes": ["The gradients are for atoms at rest. Vzz is the tensor's principal value of largest size. A coupling is the size of eQVzz/h, for the isotope's tabulated quadrupole moment Q (Stone, IAEA, INDC(NDS)-0833, 2021). A site's number counts its element's sites in the structure's order.", "The gradients are those of the magnetic state, whose order, uneven filling of the orbitals or slight distortion can give a site a gradient or an asymmetry that the structure's symmetry forbids. Where it makes a site's atoms differ, the largest is given. An NQR line leaves out the hyperfine field of that order, which would split it.", "Our tests had no ²H, and no ¹⁴N in a molecule. Where water or a CH₃, NH₃ or NH₄ group turns, a measured coupling is an average, and can be far smaller.", "The remaining notes are on the crystal's structure and ground state.", "Without a U, the gap in r²SCAN+rVV10 of a compound with moments on an open d shell can be several times too narrow.", "r²SCAN+rVV10 can choose the wrong magnetic order, or give one to a crystal that really has none."], "caution": "Some of these results are doubtful; see the notes after them.", "values": {"sites": {"N1": {"Vzz_1e21_V_per_m2": -4.95, "asymmetry": 0.07, "isotope": "14N", "quadrupole_coupling_size_MHz": 2.45, "highest_NQR_line_MHz": 1.88}, "N2": {"Vzz_1e21_V_per_m2": -7.0, "asymmetry": 0.37, "isotope": "14N", "quadrupole_coupling_size_MHz": 3.46, "highest_NQR_line_MHz": 2.92}, "H1": {"Vzz_1e21_V_per_m2": 2.82, "asymmetry": 0.04, "isotope": "2H", "quadrupole_coupling_size_MHz": 0.195, "highest_NQR_line_MHz": 0.148}, "H2": {"Vzz_1e21_V_per_m2": 2.8, "asymmetry": 0.03, "isotope": "2H", "quadrupole_coupling_size_MHz": 0.194, "highest_NQR_line_MHz": 0.147}, "H3": {"Vzz_1e21_V_per_m2": 2.87, "asymmetry": 0.08, "isotope": "2H", "quadrupole_coupling_size_MHz": 0.198, "highest_NQR_line_MHz": 0.152}, "H4": {"Vzz_1e21_V_per_m2": 2.78, "asymmetry": 0.05, "isotope": "2H", "quadrupole_coupling_size_MHz": 0.192, "highest_NQR_line_MHz": 0.147}, "H5": {"Vzz_1e21_V_per_m2": 2.8, "asymmetry": 0.09, "isotope": "2H", "quadrupole_coupling_size_MHz": 0.194, "highest_NQR_line_MHz": 0.15}, "H6": {"Vzz_1e21_V_per_m2": 2.6, "asymmetry": 0.04, "isotope": "2H", "quadrupole_coupling_size_MHz": 0.18, "highest_NQR_line_MHz": 0.136}, "H7": {"Vzz_1e21_V_per_m2": 3.17, "asymmetry": 0.21, "isotope": "2H", "quadrupole_coupling_size_MHz": 0.219, "highest_NQR_line_MHz": 0.175}, "H8": {"Vzz_1e21_V_per_m2": 2.72, "asymmetry": 0.02, "isotope": "2H", "quadrupole_coupling_size_MHz": 0.188, "highest_NQR_line_MHz": 0.142}, "H9": {"Vzz_1e21_V_per_m2": 2.9, "asymmetry": 0.05, "isotope": "2H", "quadrupole_coupling_size_MHz": 0.2, "highest_NQR_line_MHz": 0.153}, "H10": {"Vzz_1e21_V_per_m2": 2.66, "asymmetry": 0.06, "isotope": "2H", "quadrupole_coupling_size_MHz": 0.184, "highest_NQR_line_MHz": 0.141}, "Cu": {"Vzz_1e21_V_per_m2": -7.0, "asymmetry": 0.54, "Vzz_axis": "at 83° to its shortest bond (to O)", "isotope": "63Cu", "quadrupole_coupling_size_MHz": 37.2, "highest_NQR_line_MHz": 19.5}, "C1": {"Vzz_1e21_V_per_m2": 3.0, "asymmetry": 0.18}, "C2": {"Vzz_1e21_V_per_m2": 2.55, "asymmetry": 0.95}, "C3": {"Vzz_1e21_V_per_m2": 4.18, "asymmetry": 0.04}, "C4": {"Vzz_1e21_V_per_m2": 3.21, "asymmetry": 0.97}, "C5": {"Vzz_1e21_V_per_m2": 3.87, "asymmetry": 0.59}, "C6": {"Vzz_1e21_V_per_m2": 1.15, "asymmetry": 0.09}, "C7": {"Vzz_1e21_V_per_m2": 2.87, "asymmetry": 0.09}, "C8": {"Vzz_1e21_V_per_m2": 3.06, "asymmetry": 0.56}, "O1": {"Vzz_1e21_V_per_m2": 11.4, "asymmetry": 0.92, "isotope": "17O", "quadrupole_coupling_size_MHz": 7.05, "highest_NQR_line_MHz": 1.89}, "O2": {"Vzz_1e21_V_per_m2": 19.3, "asymmetry": 0.02, "isotope": "17O", "quadrupole_coupling_size_MHz": 12.0, "highest_NQR_line_MHz": 3.59}, "O3": {"Vzz_1e21_V_per_m2": 19.8, "asymmetry": 0.02, "isotope": "17O", "quadrupole_coupling_size_MHz": 12.3, "highest_NQR_line_MHz": 3.68}, "O4": {"Vzz_1e21_V_per_m2": 19.7, "asymmetry": 0.06, "isotope": "17O", "quadrupole_coupling_size_MHz": 12.2, "highest_NQR_line_MHz": 3.66}, "O5": {"Vzz_1e21_V_per_m2": 19.5, "asymmetry": 0.03, "isotope": "17O", "quadrupole_coupling_size_MHz": 12.1, "highest_NQR_line_MHz": 3.62}, "Cl": {"Vzz_1e21_V_per_m2": -0.58, "asymmetry": 0.72, "isotope": "35Cl", "quadrupole_coupling_size_MHz": 1.14, "highest_NQR_line_MHz": 0.62}}}, "structure": {"cell": {"a": 7.667, "b": 8.016, "c": 8.874, "alpha": 73.62, "beta": 72.94, "gamma": 76.21}, "sites": [["N", "2i", 0.0462, 0.1766, 0.0953], ["N", "2i", 0.28, 0.9443, 0.6292], ["H", "2i", 0.1168, 0.3501, 0.5134], ["H", "2i", 0.1323, 0.5786, 0.202], ["H", "2i", 0.1808, 0.5061, 0.7068], ["H", "2i", 0.2985, 0.2156, 0.4012], ["H", "2i", 0.3231, 0.1363, 0.9784], ["H", "2i", 0.3162, 0.8105, 0.8582], ["H", "2i", 0.3317, 0.9325, 0.5125], ["H", "2i", 0.3458, 0.3241, 0.5311], ["H", "2i", 0.3935, 0.3883, 0.0454], ["H", "2i", 0.3823, 0.6813, 0.7122], ["Cu", "1a", 0, 0, 0], ["C", "2i", 0.0645, 0.5826, 0.7749], ["C", "2i", 0.0922, 0.7278, 0.815], ["C", "2i", 0.1101, 0.4633, 0.1743], ["C", "2i", 0.2166, 0.2182, 0.0491], ["C", "2i", 0.2141, 0.1046, 0.6561], ["C", "2i", 0.2459, 0.2572, 0.5153], ["C", "2i", 0.2539, 0.3597, 0.0873], ["C", "2i", 0.2779, 0.7852, 0.7584], ["O", "2i", 0.1339, 0.133, 0.7941], ["O", "2i", 0.1794, 0.7487, 0.3967], ["O", "2i", 0.3149, 0.8088, 0.1136], ["O", "2i", 0.4226, 0.915, 0.2879], ["O", "2i", 0.4837, 0.6091, 0.2941], ["Cl", "2i", 0.3493, 0.7694, 0.2737]], "relaxed_in": "r²SCAN+rVV10", "starting_structure": "a measured one from the Crystallography Open Database"}, "ground_state": {"method": "r²SCAN+rVV10", "program": "dft", "energy_above_hull_meV_per_atom": 500, "magnetic_order": "ferromagnetic", "kind_of_order_is_decided_in_this_method": false}, "notes_on_the_results": {"notes": ["By Löwdin's projections, Cu's d orbitals hold 9.31 electrons, and dxy + dx²−y² − (dxz + dyz)/2 − dz² is −0.57, with z along the axis of Vzz. These counts move charge from anions to cations, so they compare only between sites with like neighbours, and to about 0.03 electron. A positive imbalance makes Vzz more positive, but uneven p orbitals, which aren't counted, often outweigh it.", "Where the asymmetry is near 1, Vzz's sign and axis say little.", "The remaining notes are on the crystal's structure and ground state.", "The magnetic order is undecided, since the lowest states are too close to rank with confidence. The spins lie 7.7 Å or more apart and hardly couple, so they would be paramagnetic at all but the lowest temperatures."]}, "run_times": {"this_property": ["r²SCAN+rVV10 single point with electric field gradients (53 atoms, 96 k-points, spin-polarised): 1.7 min on 16 vCPUs (AMD EPYC).", "r²SCAN+rVV10 single point (53 atoms, 96 k-points, spin-polarised): 1.9 min on 16 vCPUs (AMD EPYC).", "Together these used 58 vCPU-minutes."]}}